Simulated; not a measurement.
{"formula": "K2ZrTe3", "space_group": "P2_1/c", "property": "orbital make-up of the electronic states", "method": {"name": "r²SCAN+rVV10, with Löwdin's projections of the states", "program": "our DFT code", "known_error": "In our tests on 61 crystals, our DFT code and VASP agreed within 0.05 eV on a centre and 1 point on a share nine times in ten, but another choice of orbitals often changes a share by 10 to 60% of itself, and typically moves a centre by 0.1 eV, or by 0.3 for an early metal's d and 0.7 for a metal's p."}, "notes": ["Our DFT code projects the states on free atoms' orbitals, made orthogonal by Löwdin's method, and our own script averages over energy, so counts and shares are approximate.", "A shell's centre is the mean energy of the middle 80% of its filled states, over all its element's atoms, and its marks are the means around their 10% and 90% points. Its count includes its share of the bonds, so a formally empty shell has one too.", "Energies are from the valence-band top, and states are counted down to −17 eV. A shell may have gaps between its marks, so its centre is a mean and needn't be a level. Weight in a distant band can pull a mark far out, and the centre too.", "The shares of the highest filled and the lowest empty state are means over any states that are degenerate with them. Those within 0.3 eV can differ, since a flatter band nearby can outweigh that state.", "The rest of the states lies in shells that aren't named, such as most elements' outer s, or in no orbital, as between the atoms. Most metals' empty p shells aren't projected on, so their neighbours' counts and shares take in part of that weight.", "These states are calculated without spin–orbit coupling, which would split Te 5p."], "caution": "The crystal's structure or ground state is in some doubt; see the notes after the results.", "values": {"filled_shells": {"K 3p": {"electrons_per_atom": 6.0, "centre_eV": -13.95, "lower_mark_eV": -14.1, "upper_mark_eV": -13.9}, "Zr 4d": {"electrons_per_atom": 2.8, "centre_eV": null, "lower_mark_eV": null, "upper_mark_eV": -0.8}, "Te 5s": {"electrons_per_atom": 1.8, "centre_eV": -10.16, "lower_mark_eV": -10.6, "upper_mark_eV": -9.1}, "Te 5p": {"electrons_per_atom": 4.8, "centre_eV": -1.69, "lower_mark_eV": -3.0, "upper_mark_eV": -0.3}}, "shares_within_0.3_eV_of_the_valence_band_top_percent": {"Te 5p": 89, "Zr 4d": 8, "the rest": 3}, "shares_within_0.3_eV_of_the_conduction_band_bottom_percent": {"Zr 4d": 50, "Te 5p": 45, "the rest": 4}, "shares_of_the_highest_filled_state_percent": {"Te 5p": 97, "the rest": 2}, "shares_of_the_lowest_empty_state_percent": {"Te 5p": 49, "Zr 4d": 46, "the rest": 5}}, "structure": {"cell": {"a": 8.745, "b": 14.339, "c": 7.013, "beta": 103.71}, "sites": [["K", "4e", 0.1193, 0.1394, 0.0232], ["K", "4e", 0.3346, 0.0295, 0.6492], ["Zr", "4e", 0.2905, 0.7503, 0.3105], ["Te", "4e", 0.0656, 0.6525, 0.0124], ["Te", "4e", 0.2751, 0.5853, 0.5747], ["Te", "4e", 0.4572, 0.1895, 0.3507]], "relaxed_in": "r²SCAN+rVV10", "starting_structure": "a calculated one from the Materials Project"}, "ground_state": {"method": "r²SCAN+rVV10", "program": "our DFT code", "energy_above_hull_meV_per_atom": 10, "magnetic_order": "none"}, "notes_on_the_results": {"notes": ["Part of Zr 4d lies far down, among the s bands, which pull its lower mark down to −6.6 eV, and can pull its centre too, which comes out at −2.19 eV, so neither is given as a value.", "The highest energy at which K 3p holds most of the states is −13.84 eV, and the next band begins 2.80 eV above that.", "The remaining notes are on the crystal's structure and ground state.", "The crystal lies 10 meV per atom above another structure of this formula, one from OQMD in space group P2_1/m.", "The ground state's band edges weren't searched for again with spin–orbit coupling, so its gap with that may be too wide.", "In r²SCAN+rVV10, a gap as narrow as this crystal's is often half the real one, or less."]}, "run_times": {"this_property": ["Our DFT code, r²SCAN+rVV10 single point with density of states (24 atoms, 60 k-points, 224-point k-mesh for the density of states): 2.1 min on 16 vCPUs (AMD EPYC)."]}}